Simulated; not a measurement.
{"formula": "Cs2TaBr4F2", "space_group": "C2/m", "property": "band gap", "method": {"name": "HSE06, without phonons or spin–orbit coupling", "program": "dft", "known_error": "In our one test on a magnet of a 4d or 5d metal HSE06's gap was about 2 eV wider than the measured one, and in 44 magnetic insulators of 3d metals it missed by 0.7 eV on average."}, "notes": ["Whether the gap is direct is judged in the zone of the magnetic cell, which is twice as large as the crystal's primitive cell and folds its bands.", "Excitations within a partly filled d shell can absorb light far below this gap.", "Spin–orbit coupling, which is left out, may change this gap.", "An atomic sphere holds only a third to three quarters of a 4d or 5d ion's spin.", "The remaining notes are on the crystal's structure and ground state.", "The magnetic orders were compared without spin–orbit coupling, which is strong on Ta, and can change which is lowest.", "r²SCAN+rVV10 can choose the wrong magnetic order, or give one to a crystal that really has none."], "structure": {"cell": {"a": 9.878, "b": 10.715, "c": 7.3, "beta": 132.3}, "sites": [["Cs", "4g", 0, 0.2112, 0], ["Ta", "2c", 0, 0, 0.5], ["Br", "4h", 0, 0.2436, 0.5], ["Br", "4i", 0.2869, 0, 0.9728], ["F", "4i", 0.1475, 0, 0.4183]], "relaxed_in": "r²SCAN+rVV10", "starting_structure": "a calculated one, made by putting other elements into a structure from the Materials Project or the Crystallography Open Database and relaxing it with the learned potential PET-OMat"}, "values": {"band_gap_eV": 2.53, "gap_type": "indirect, but nearly direct", "least_direct_gap_eV": 2.55, "band_gap_with_spin_orbit_eV": null, "sizes_of_the_largest_moments_within_atomic_spheres_μB": {"Ta": 0.34}}, "ground_state": {"method": "r²SCAN+rVV10", "program": "dft", "energy_above_hull_meV_per_atom": 22, "band_gap_eV": 1.52, "band_gap_with_spin_orbit_eV": 1.44, "magnetic_order": "antiferromagnetic"}, "notes_on_the_results": {"notes": ["HSE06 with spin–orbit coupling isn't set up here for magnets. The change that the coupling makes in r²SCAN+rVV10 would leave a gap of 2.45 eV, but what it does to this partly filled shell there needn't hold in HSE06."]}, "run_times": {"this_property": ["HSE06 single point with band energies (18 atoms, 16 k-points, bands at 5 k-points, spin-polarised): 78 s on 16 vCPUs (Intel Xeon)."]}}